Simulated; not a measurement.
{"formula": "MgZnW2N4", "space_group": "P-3m1", "property": "electric field gradients and quadrupole couplings", "method": {"name": "r²SCAN", "program": "dft", "known_error": "In our tests on 74 crystals, 83 quadrupole couplings of various elements lay typically 10% from the measured ones, and within 25% four times in five, though small ones can be far off."}, "notes": ["The gradients are for atoms at rest. Vzz is the tensor's principal value of largest size. A coupling is the size of eQVzz/h, for the isotope's tabulated quadrupole moment Q (Stone, IAEA, INDC(NDS)-0833, 2021). A site's number counts its element's sites in the structure's order.", "Spin–orbit coupling is left out, which can move the gradients at and beside W. In our tests it moved some heavy elements' by next to nothing, and Bi's in Bi₂Se₃ by over half.", "We haven't compared a gradient at W with measurement, so the known error doesn't cover it."], "values": {"sites": {"Mg": {"Vzz_1e21_V_per_m2": -1.21, "asymmetry": 0.0, "isotope": "25Mg", "quadrupole_coupling_size_MHz": 5.84, "highest_NQR_line_MHz": 1.75}, "Zn": {"Vzz_1e21_V_per_m2": -3.52, "asymmetry": 0.0, "isotope": "67Zn", "quadrupole_coupling_size_MHz": 10.4, "highest_NQR_line_MHz": 3.12}, "W": {"Vzz_1e21_V_per_m2": -5.78, "asymmetry": 0.0}, "N1": {"Vzz_1e21_V_per_m2": -1.09, "asymmetry": 0.0, "Vzz_axis": "along c", "isotope": "14N", "quadrupole_coupling_size_MHz": 0.539, "highest_NQR_line_MHz": 0.404}, "N2": {"Vzz_1e21_V_per_m2": -1.1, "asymmetry": 0.0, "Vzz_axis": "along c", "isotope": "14N", "quadrupole_coupling_size_MHz": 0.542, "highest_NQR_line_MHz": 0.406}}}, "structure": {"cell": {"a": 2.901, "c": 10.878}, "sites": [["Mg", "1a", 0, 0, 0], ["Zn", "1b", 0, 0, 0.5], ["W", "2c", 0, 0, 0.2502], ["N", "2d", "1/3", "2/3", 0.1293], ["N", "2d", "1/3", "2/3", 0.3696]], "relaxed_in": "r²SCAN", "starting_structure": "a calculated one from the Open Quantum Materials Database"}, "ground_state": {"method": "r²SCAN", "program": "dft", "energy_above_hull_meV_per_atom": 66, "magnetic_order": "none"}, "notes_on_the_results": {"notes": ["By Löwdin's projections, N1's p orbital along the axis of Vzz holds 1.56 electrons, and the two across it 1.47 each on average; N2's p orbital along the axis of Vzz holds 1.54 electrons, and the two across it 1.44 each on average. These counts move charge from anions to cations, so they compare only between sites with like neighbours, and to about 0.03 electron. In our tests an imbalance of under 0.2 electron followed the gradient poorly.", "The remaining notes are on the crystal's structure and ground state.", "At its size, the gap in r²SCAN is typically 20 to 40% too narrow, by our tests, and can be under half the real one."]}, "run_times": {"this_property": ["r²SCAN single point with electric field gradients (8 atoms, 676 k-points): 13 s on 4 vCPUs (Intel Xeon).", "r²SCAN single point (8 atoms, 676 k-points): 20 s on 4 vCPUs (Intel Xeon).", "Together these used 2.2 vCPU-minutes."]}}